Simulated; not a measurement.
{"formula": "TlCuBr5", "space_group": "C2/c", "property": "relaxed structure and formation energy", "method": {"name": "r²SCAN+U+rVV10 (U = 3 eV on Cu)", "program": "dft", "known_error": "On oxides, oxysalts and halides of mono- and divalent Cu in our tests, each left out of the fit of its elements' energies, it missed measured formation enthalpies by 0.02 eV per atom on average. Its competing phases and elements may have used any of our builds. Put on one zero, their energies agreed within 0.13 meV per atom in nine of ten, but about one magnetic run in fifty ended in another state."}, "notes": ["A learned potential took the relaxation's first steps, and DFT finished it. No distortion of lower symmetry was looked for, except any that an order of spins or orbitals brings, so the crystal may be unstable against one.", "The values with spin–orbit coupling rest on a further run, with no atom moved and the spins started along c. All the others leave it out.", "The hull is built from a list of measured and predicted phases of these elements, in the same method. Most of those were relaxed by a learned potential and then loosely by DFT, which in a few left the potential's cell as it was.", "The energies of the metals with a U, and of O₂, F₂ and Cl₂, each have a shift that is fitted to measured formation enthalpies.", "A label such as Br1 counts that element's sites, in the structure's order.", "The formation energy is relative to hcp Tl, Cu's fitted energy and solid Br₂.", "Our list of phases has no other structure of this formula, so none was compared.", "Its gap is called direct or indirect in the zone of the magnetic cell, which is twice as large as the crystal's primitive cell and folds its bands.", "In our tests on five chlorides and bromides, the gap in r²SCAN with a U was up to 1.5 eV too narrow.", "r²SCAN+U+rVV10 can choose the wrong magnetic order, or give one to a crystal that really has none.", "Where Cu is beyond divalent, the gap and the moments can be false: r²SCAN with a U gave both to LaCuO₃, whose films are paramagnetic metals (Wang et al., arXiv:2504.07369, 2025)."], "caution": "Some of these results are doubtful; see the notes after them.", "structure": {"cell": {"a": 11.555, "b": 8.477, "c": 10.197, "beta": 115.92}, "sites": [["Tl", "4e", 0, 0.3512, 0.25], ["Cu", "4a", 0, 0, 0], ["Br", "4e", 0, 0.0231, 0.25], ["Br", "8f", 0.0182, 0.2736, 0.9899], ["Br", "8f", 0.2173, 0.4945, 0.3639]], "relaxed_in": "r²SCAN+U+rVV10 (U = 3 eV on Cu)", "before_relaxation": {"source": "a calculated one from the Alexandria database", "space_group": "C2/c", "cell": {"a": 11.858, "b": 9.641, "c": 10.024, "beta": 111.84}, "sites": [["Tl", "4e", 0, 0.3251, 0.25], ["Cu", "4a", 0, 0, 0], ["Br", "4e", 0, 0.0288, 0.25], ["Br", "8f", 0.0477, 0.235, 0.9989], ["Br", "8f", 0.2006, 0.455, 0.3815]]}}, "values": {"formation_energy_eV_per_atom": -0.426, "energy_above_hull_meV_per_atom": 97, "band_gap_eV": 0.34, "gap_is_direct": false, "least_direct_gap_eV": 0.48, "density_g_per_cm3": 4.93, "volume_Å3_per_atom": 32.08, "magnetic_order": "antiferromagnetic", "kind_of_order_is_decided_in_this_method": true, "net_moment_μB_per_formula_unit": 0.0, "formation_energy_with_spin_orbit_eV_per_atom": -0.417, "band_gap_with_spin_orbit_eV": 0.3, "dimensions_of_bonding": 3, "is_polar": false, "nearest_neighbours_Å": {"Cu–Br": 2.34, "Tl–Br": 2.57}, "neighbours": {"Tl": "5 Br (2 at 2.57, 1 at 2.78 and 2 at 2.83 Å) [distorted TlBr₅ trigonal bipyramid]", "Cu": "6 Br (2 at 2.34, 2 at 2.56 and 2 at 2.94 Å) [CuBr₆ octahedron, uneven bonds, angles 86 to 94°]", "Br1": "2 Cu at 2.56 Å and 1 Tl at 2.78 Å", "Br2": "1 Cu at 2.34 Å and 1 Tl at 2.83 Å (Cu–Br–Tl 98°)", "Br3": "1 Tl at 2.57 Å and 1 Cu at 2.94 Å (Tl–Br–Cu 153°)"}, "shortest_distances_of_other_pairs_Å": {"Tl–Cu": 3.92}, "lowest_mixture_of_other_formulas": [{"formula": "TlBr3", "space_group": "C2/m", "share_of_atoms": 0.571, "formation_energy_eV_per_atom": -0.577, "structure_is_by_analogy": true}, {"formula": "CuBr2", "space_group": "C2/m", "share_of_atoms": 0.429, "formation_energy_eV_per_atom": -0.451, "structure_is_from": "the Materials Project"}], "energy_above_that_mixture_meV_per_atom": 97}, "notes_on_the_results": {"notes": ["The crystal's relaxation moved far from the starting structure.", "Through its 5 Br, Tl shares edges with 2 Cu, and corners with 2 Cu. Through its 6 Br, Cu shares edges with 2 Tl, and corners with 2 Tl and 2 Cu (Cu–Br–Cu 171°).", "The crystal's strongest bonds, judged by their lengths, formed chains before its relaxation, and now form a three-dimensional network. A bond that joins them, Cu–Br, has shortened from 3.33 to 2.94 Å.", "Occupations of the d shells' natural orbitals, out of 1 for each spin, with U = 3 eV on Cu: Cu, majority 1.00 × 2, 0.99 × 2, 0.96 and minority 1.00 × 2, 0.99 × 2, 0.66.", "The electrons with a U may settle in several states, and this is the lowest that a search found in this cell.", "Spin–orbit coupling changes the gap by at most a third, and on average narrows the direct gaps by under a third of the least one, so the bands are taken not to be inverted by it. Its band edges weren't searched for again with spin–orbit coupling, so its gap with that may be too wide."]}, "run_times": {"relaxation_and_ground_state": ["The learned potential PET-MAD, first guess at the structure, which DFT may not use (14 atoms): 16 s on 4 vCPUs (AMD EPYC).", "r²SCAN+U+rVV10 single point, 3 runs (14 atoms): from 9 s (48 k-points, light settings) to 26 s (18 k-points, spin-polarised) on 4 vCPUs, summing to 45 s.", "r²SCAN+U+rVV10 single point, 15 runs: from 9 s (14 atoms, 4×4×4 k-mesh, light settings) to 50 s (28 atoms, 24 k-points, spin-polarised, light settings) on 16 vCPUs (Intel Xeon), summing to 5.4 min.", "r²SCAN+U+rVV10 relaxation, 5 runs: from 42 s (14 atoms, 245 k-points, 6 steps) to 3.0 min (14 atoms, 100 k-points, spin-polarised, 16 steps) on 16 vCPUs, summing to 7.8 min.", "r²SCAN+U+rVV10 search for the lowest filling of the orbitals (28 atoms, 4 k-points, spin-polarised, light settings): 67 s on 4 vCPUs (AMD EPYC).", "r²SCAN+U+rVV10 single point with band energies, 3 runs (28 atoms, spin-polarised): from 28 s (16 k-points, bands at 13 k-points) to 2.0 min (48 k-points, bands at 70 k-points) on 16 vCPUs (Intel Xeon), summing to 3.8 min.", "r²SCAN+U+rVV10+SOC single point with band energies (28 atoms, 16 k-points, bands at 13 k-points): 1.8 min on 16 vCPUs (Intel Xeon).", "Together these used 5.1 vCPU-hours."]}}